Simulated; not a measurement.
{"formula": "SnO", "space_group": "P4/nmm", "property": "Seebeck coefficient against doping and temperature", "of": {"carriers": "holes"}, "method": {"name": "Boltzmann equation at a constant relaxation time, on r²SCAN's bands with spin–orbit coupling and without rVV10", "program": "The DFT code and BoltzTraP2 26.3.1", "known_error": "In our tests on six undoped semimetals at 300 K, it had the wrong sign in four, and missed the measured coefficients by 9 to 177 μV/K. In our tests on 18 doped crystals with gaps under 1 eV in r²SCAN, it missed 76 measured coefficients by 24 μV/K in the median, and nine in ten by under 100."}, "notes": ["BoltzTraP2 interpolated the bands from 214 k-points that symmetry leaves distinct, and misses further points near the edges by about 1 meV.", "The undoped values hang on the gap, and the coefficient above all on the assumption that electrons and holes have the same relaxation time.", "Each mass is that of one parabolic band with as many holes and the same conductivity or Seebeck coefficient. Those are of the holes alone, and count the undoped crystal's own among them.", "The values without an axis are for grains of all orientations side by side.", "While one sign of carrier conducts, the coefficient depends on how the relaxation time changes with energy, and not on its length. The second set of values has scattering in proportion to the density of states, which in doped crystals missed measurements by more, nearly always falling short, and sometimes had the wrong sign.", "The highest power factor is sought among the dopings of 10¹⁷ to 10²¹ per cm³ that give the coefficient the carriers' own sign, and leave the Fermi level within 0.5 eV of the gap.", "Doping only moves the Fermi level in the static crystal's bands, which is crude at 10²¹ per cm³. Phonon drag and polarons are left out, and whether the crystal can be so doped or so heated isn't calculated."], "caution": "Some of these results are doubtful; see the notes after them.", "structure": {"origin_choice": 2, "cell": {"a": 3.794, "c": 4.768}, "sites": [["Sn", "2c", 0.25, 0.25, 0.2403], ["O", "2a", 0.75, 0.25, 0]], "relaxed_in": "r²SCAN+rVV10", "starting_structure": "a measured one from the Crystallography Open Database"}, "values": {"net_doping_per_cm3": [1e+18, 1e+19, 1e+20, 1e+21], "seebeck_coefficient_microvolt_per_K": {"300 K": [-103, -38, 166, 36], "600 K": [-88, -73, 93, 69], "900 K": [-80, -72, 23, 95]}, "seebeck_coefficient_with_scattering_by_density_of_states_microvolt_per_K": {"300 K": [-155, -164, 61, 32], "600 K": [-128, -130, -84, 60], "900 K": [-115, -116, -100, 77]}, "seebeck_coefficient_by_axis_microvolt_per_K": {"a": {"300 K": [-145, -105, 167, 39], "600 K": [-120, -110, 52, 74], "900 K": [-108, -103, -18, 100]}, "c": {"300 K": [4, 90, 164, 31], "600 K": [-4, 19, 151, 61], "900 K": [-5, 6, 101, 86]}}, "conductivity_over_relaxation_time_1e18_per_ohm_m_s": {"300 K": [1.1, 0.94, 2.3, 30], "600 K": [4.0, 3.8, 3.8, 31], "900 K": [7.6, 7.4, 6.7, 31]}, "conductivity_over_relaxation_time_by_axis_1e18_per_ohm_m_s": {"a": {"300 K": [1.2, 0.93, 1.6, 26], "600 K": [4.3, 4.0, 3.3, 27], "900 K": [8.3, 8.0, 6.6, 28]}, "c": {"300 K": [0.95, 0.97, 3.6, 38], "600 K": [3.3, 3.3, 4.7, 38], "900 K": [6.3, 6.2, 7.0, 38]}}, "undoped_seebeck_coefficient_microvolt_per_K": {"300 K": -108, "600 K": -90, "900 K": -81}, "undoped_seebeck_coefficient_with_scattering_by_density_of_states_microvolt_per_K": {"300 K": -153, "600 K": -128, "900 K": -115}, "undoped_seebeck_coefficient_by_axis_microvolt_per_K": {"a": {"300 K": -148, "600 K": -121, "900 K": -109}, "c": {"300 K": -6, "600 K": -6, "900 K": -7}}, "undoped_conductivity_over_relaxation_time_1e18_per_ohm_m_s": {"300 K": 1.1, "600 K": 4.0, "900 K": 7.7}, "undoped_conductivity_over_relaxation_time_by_axis_1e18_per_ohm_m_s": {"a": {"300 K": 1.2, "600 K": 4.4, "900 K": 8.4}, "c": {"300 K": 0.96, "600 K": 3.3, "900 K": 6.3}}, "undoped_carriers_of_each_sign_per_cm3": {"300 K": 9.3e+18, "600 K": 3.3e+19, "900 K": 6.3e+19}, "fermi_level_below_the_valence_band_top_eV": {"300 K": [-0.06, -0.04, 0.02, 0.26], "600 K": [-0.08, -0.08, -0.01, 0.26], "900 K": [-0.11, -0.1, -0.04, 0.25]}, "conductivity_mass_in_electron_masses": {"300 K": [1.4, 1.4, 1.3, 0.93], "600 K": [1.2, 1.2, 1.1, 0.92], "900 K": [1.1, 1.1, 1.1, 0.91]}, "seebeck_mass_in_electron_masses": {"300 K": [2.0, 2.0, 1.8, 1.2], "600 K": [1.6, 1.6, 1.6, 1.2], "900 K": [1.4, 1.4, 1.4, 1.2]}, "highest_power_factor_over_relaxation_time_1e10_W_per_m_K2_s": {"300 K": 7.5, "600 K": 18, "900 K": 29}, "doping_at_that_power_factor_per_cm3": {"300 K": 2e+20, "600 K": 5e+20, "900 K": 8e+20}, "seebeck_coefficient_at_that_power_factor_microvolt_per_K": {"300 K": 124, "600 K": 115, "900 K": 109}, "gap_of_these_bands_eV": 0.04}, "ground_state": {"method": "r²SCAN+rVV10", "program": "dft", "energy_above_hull_meV_per_atom": 39, "magnetic_order": "none"}, "notes_on_the_results": {"notes": ["The undoped crystal's own electrons and holes change the coefficient by 10 μV/K or more up to 10²⁰ per cm³ at 300 K, up to 10²⁰ at 600 K and up to 10²⁰ at 900 K, and the second set's often at heavier doping and lower temperature too. Those values, of which some even have their sign reversed, hang on the gap, and on giving electrons and holes the same relaxation time. r²SCAN usually makes a gap too narrow. HSE06 gives these bands a gap of 0.27 eV.", "The bands have a gap of 0.04 eV, against a gap of 0.05 eV without spin–orbit coupling. A narrow gap or an overlap can change much with the method, and these results with it.", "Within 0.3 eV of their top, the valence bands have maxima at Γ (one valley).", "If the real crystal has a gap, even HSE06 may leave it too narrow or closed, since the structure was relaxed without one, which can move the bonds that set it.", "The remaining notes are on the crystal's structure and ground state.", "Only estimates put some other structures of this formula higher, so one may still be lower. They rest partly on a stored DFT result in the DFT code's r²SCAN+rVV10, and partly on structures that a learned potential relaxed, and DFT didn't.", "The ground state's bands, in r²SCAN+rVV10, touch or overlap only slightly, and that functional can close a real gap."]}, "run_times": {"this_property": ["r²SCAN single point, 2 runs (4 atoms): 2 s (150 k-points) and 2 s (588 k-points) on 4 vCPUs (AMD EPYC).", "r²SCAN single point with band energies, 2 runs (4 atoms, 320 k-points): 2 s (bands at 6 k-points) and 5 s (bands at 175 k-points) on 4 vCPUs (AMD EPYC).", "r²SCAN+SOC single point with band energies, 4 runs (4 atoms, 256 k-points): from 14 s (bands at 19 k-points) to 54 s (bands at 110 k-points) on 4 vCPUs, summing to 2.4 min.", "BoltzTraP2, band interpolation and Boltzmann transport (4 atoms, 3 bands, 214 irreducible k-points): 20 s on 4 vCPUs (AMD EPYC).", "BoltzTraP2, band interpolation and search for valleys (4 atoms, 3 bands, 214 irreducible k-points): 19 s on 4 vCPUs (AMD EPYC).", "Together these used 13 vCPU-minutes."]}}